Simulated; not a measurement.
{"formula": "ScTaRuRh", "space_group": "F-43m", "property": "optical response and colour of a metal", "method": {"name": "r²SCAN", "program": "dft", "known_error": "In our tests on 21 metals, its reflectance near 633 nm missed the measured one by 4 percentage points in the median, but by 19 to 28 in copper, TiN and AuAl₂, and in an earlier test by 38 in VN."}, "notes": ["The spectrum is that of independent particles, without local fields or spin–orbit coupling. The free electrons' damping isn't calculated, but taken as 0.1 eV. The transitions between bands are smeared by 0.1 eV, and their lifetimes, which would smooth peaks and dips, are left out.", "A reflectance is a flat surface's at normal incidence, and the colour is that of its mirror reflection in daylight. They and ε are means over polarisations. The film is free-standing and has that mean ε, and the sunlight is AM1.5G. The sphere is far smaller than the wavelength, and a value for a range is a mean over photon energy. The dip is the lowest clear local minimum from 390 to 750 nm, and its place is only rough.", "The lowest plasmon is taken as the first energy at which ε₁ rises through zero with an ε₂ under 2, or under 5 if that zero is sharp. The strongest peak of energy loss can lie far higher. Over 8 eV ε₁ often grazes zero, so the plasmon can be many eV wide, and another zero could have counted. Its energy hasn't been tested against measurement."], "structure": {"cell": {"a": 6.35}, "sites": [["Sc", "4a", 0, 0, 0], ["Ta", "4b", 0.5, 0.5, 0.5], ["Ru", "4c", 0.25, 0.25, 0.25], ["Rh", "4d", 0.75, 0.75, 0.75]], "relaxed_in": "r²SCAN", "starting_structure": "a calculated one from the Alexandria database"}, "values": {"unscreened_plasma_energy_of_free_electrons_eV": 4.49, "lowest_plasmon_eV": 13.53, "interband_onset_eV": null, "reflectance_percent": {"450 nm": 44, "550 nm": 43, "633 nm": 48, "650 nm": 49}, "permittivity_at_633_nm": {"ε1": 1.4, "ε2": 15}, "dip_in_reflectance": {"wavelength_nm": 480, "reflectance_percent": 43}, "interband_ε2": {"0.5 eV": 80, "0.75 eV": 40, "1 eV": 23, "1.25 eV": 21, "1.5 eV": 20, "2 eV": 15, "3 eV": 17, "5 eV": 15}, "colour_CIELAB": {"L*": 72, "a*": 2, "b*": 1, "C*": 2}, "sunlight_absorbed_by_an_opaque_piece_percent": 44, "daylight_through_a_10_nm_film_percent": 30, "absorption_of_a_small_sphere_in_water_um2_per_um3": {"400 to 700 nm": 12, "700 to 1350 nm": 6.4}, "mean_interband_ε2_from_800_to_2500_nm": 32}, "ground_state": {"method": "r²SCAN", "program": "dft", "energy_above_hull_meV_per_atom": 103, "magnetic_order": "none"}, "notes_on_the_results": {"notes": ["The mean ε₁ first rises through zero at 1.83 eV, but with an ε₂ of 17 that is too damped to count as a plasmon. The lowest zero that is sharp, or has little loss, is the plasmon at 13.53 eV.", "Up to 8 eV, the mean ε₂ of the transitions between bands has a local peak of 24 at 3.8 eV. It is already over 1 at 0.3 eV, the lowest energy that is looked at, so no onset is given. A clear window, in which it stays under 1 just above the plasmon, is looked for only where the plasmon lies under 5 eV.", "The absorption of a small sphere of it in water has no strong, clear peak between 0.5 and 5 eV, but rises to 36 μm² per μm³ by 5 eV. The sphere's plasmon needs ε₁ near −3.5 and a small ε₂."]}, "run_times": {"this_property": ["r²SCAN single point with independent-particle optics (4 atoms, 1,024 k-points, 70 bands, k·p interpolation between the k-points): 19 s on 4 vCPUs (Intel Xeon)."]}}